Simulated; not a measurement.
{"material": "amorphous In₅₀Ga₂₈Zr₂₂ oxide", "family": "amorphous oxide semiconductors", "design": {"base": "In", "second": "Ga", "second_percent": 28, "third": "Zr", "third_percent": 22, "fourth": null, "fourth_percent": 0}, "nominal_atomic_percent": {"Ga": 10.73, "In": 19.16, "O": 61.69, "Zr": 8.43}, "method": "One cell of this glass, which learned potentials quenched from the melt and DFT then relaxed. One cell's values scatter about the glass's. Springs kept the hot anions from pairing. So fast a quench leaves more disorder than a real glass has, and the composition may really crystallise or unmix. VASP then calculated the cells in r²SCAN+rVV10 at one k-point, without spin. A cell counts as relaxed if no force is over 0.15 eV/Å. A learned potential proposes how the ions follow a strain or a field, and directions in which it slides are pinned. That can leave one cell's modulus a fifth too high. The moduli are Voigt's averages, an upper bound. Neighbours are counted within 1.32 times the cation's usual distance to its three nearest anions, and their means are over the cations. The mean bond length averages each kind of bond's median. The formation energy is from the elements' crystals and molecules, whose runs had their own cutoff and k-meshes, with no correction. The electrons' responses are plain r²SCAN's. The spectrum is of independent electrons on a finer mesh, with the empty bands raised by HSE06's shift. Tauc's line is fitted where α is 30,000 to 200,000 per cm, and no gap is given where it ends well below the cells' lowest transitions. The index is at 633 nm, from ε∞ in a finite field, with that spectrum's dispersion.", "check_against_measurements": {"summary": "Against measurements on dense films and bulk glasses of oxides and oxynitrides, this method's mean error, and its root-mean-square error in a change, were: density 1% low and 5% (45 cases); Young's modulus 18% low and 21% (29 cases); index 1% high and 3% (34 cases); dielectric constant κ 3% low and 37% (76 cases); Tauc gap 13% low and 23% (31 cases, and 1 with no value). Over amorphous materials of all sorts, they were 1% high and 2% for 50 bond lengths, and 1% high and 13% for 53 coordination numbers. No formation energy or thermal conductivity was compared.", "properties": {"density": {"bar": "met", "least_change_taken_as_resolved": "12%"}, "Young's modulus": {"bar": "missed, with an error in a change of 21% (23% among films), against a bar of 11% and 64% for predicting no change", "least_change_taken_as_resolved": "26%"}, "refractive index": {"bar": "missed, with an error in a change of 4.1% among films, against a bar of 3.5% and 19% for predicting no change", "least_change_taken_as_resolved": "7%"}, "dielectric constant κ": {"bar": "missed, with an error in a change of 37% (45% among films), against a bar of 15% and 90% for predicting no change", "least_change_taken_as_resolved": "57%"}, "mean bond length": {"bar": "missed, with an error in a change of 2.7% among films, against a bar of 2% and 22% for predicting no change", "least_change_taken_as_resolved": "4%"}, "mean coordination number": {"bar": "missed, with an error in a change of 13% (15% among films), against a bar of 10% and 69% for predicting no change", "least_change_taken_as_resolved": "17%"}}}, "atoms_in_the_cell": {"Ga": 11, "In": 19, "O": 61, "Zr": 8}, "density_g_per_cm3": 6.361, "youngs_modulus_gpa": 123.153, "mean_coordination": 5.711, "mean_bond_length_angstrom": 2.107, "formation_energy_ev_per_atom": -2.291, "bulk_modulus_gpa": 97.223, "shear_modulus_gpa": 47.775, "failures": [], "structure_from_the_learned_potential": {"cubic_cell_side_angstrom": 10.688, "positions_angstrom": {"Ga": [[1.155, 1.428, 8.878], [4.896, 9.496, 3.002], [8.181, 0.388, 2.124], [3.729, 4.905, 0.854], [10.592, 9.204, 9.517], [3.014, 5.833, 6.468], [8.153, 5.974, 4.575], [8.65, 2.401, 9.482], [1.605, 6.669, 9.485], [7.67, 9.029, 0.079], [6.526, 4.85, 9.993]], "In": [[3.994, 1.9, 2.106], [3.785, 3.684, 8.421], [7.565, 9.944, 7.782], [5.199, 7.962, 5.932], [0.795, 3.89, 10.579], [2.147, 9.6, 7.484], [10.46, 8.142, 2.221], [0.009, 7.572, 6.078], [7.484, 5.882, 7.273], [10.406, 0.553, 6.11], [2.183, 2.588, 5.359], [10.09, 3.829, 6.64], [7.758, 2.277, 4.302], [0.276, 1.112, 2.138], [6.815, 2.77, 7.285], [4.754, 0.578, 9.483], [2.205, 10.271, 4.157], [2.805, 7.097, 3.501], [4.915, 0.673, 5.753]], "O": [[4.074, 8.274, 1.86], [0.592, 10.202, 0.343], [0.799, 2.247, 7.107], [2.892, 0.59, 5.986], [7.531, 3.301, 10.665], [7.346, 0.295, 3.768], [0.973, 6.279, 2.786], [0.775, 7.988, 8.163], [6.129, 8.083, 0.135], [7.264, 5.657, 0.887], [3.607, 3.157, 3.81], [4.386, 6.133, 5.157], [0.067, 5.428, 9.266], [3.471, 3.985, 6.348], [4.873, 1.755, 7.832], [8.981, 4.45, 3.709], [9.609, 10.054, 2.841], [4.345, 0.133, 0.743], [6.3, 9.834, 5.976], [3.841, 8.78, 4.459], [1.808, 6.72, 5.45], [6.991, 4.642, 5.662], [9.394, 7.549, 4.091], [8.577, 3.727, 8.084], [2.289, 0.59, 2.158], [5.775, 6.923, 7.703], [8.968, 9.652, 6.202], [7.265, 7.422, 5.511], [0.763, 1.209, 4.32], [8.937, 2.107, 5.922], [7.545, 0.086, 0.513], [9.404, 5.878, 6.265], [3.777, 8.43, 7.41], [5.8, 4.224, 8.435], [8.744, 8.902, 9.235], [6.473, 8.537, 3.06], [0.213, 10.614, 8.204], [8.959, 2.097, 2.336], [6.343, 3.137, 2.935], [4.231, 5.636, 2.526], [10.381, 2.143, 10.006], [0.244, 7.626, 10.686], [0.935, 9.444, 5.689], [6.736, 5.694, 3.297], [9.767, 4.818, 1.189], [8.653, 7.84, 1.17], [7.652, 1.209, 8.477], [0.726, 4.067, 4.989], [4.548, 0.477, 3.601], [1.687, 8.827, 2.625], [2.997, 5.837, 8.317], [5.793, 9.584, 8.848], [2.893, 8.116, 10.038], [4.379, 3.233, 0.589], [2.226, 2.849, 9.43], [5.926, 2.428, 5.431], [7.817, 6.074, 9.246], [2.129, 5.462, 0.267], [2.635, 0.108, 9.224], [1.073, 3.102, 1.888], [4.968, 5.907, 10.527]], "Zr": [[0.266, 4.504, 3.08], [4.773, 7.724, 9.205], [5.2, 4.356, 4.371], [2.583, 9.642, 0.728], [5.847, 6.925, 1.807], [7.991, 9.118, 4.473], [7.841, 4.065, 1.936], [9.308, 6.293, 10.537]]}}, "structure_relaxed_by_dft": {"cubic_cell_side_angstrom": 10.671, "positions_angstrom": {"Ga": [[1.164, 1.427, 8.889], [4.89, 9.507, 2.95], [8.16, 0.378, 2.087], [3.72, 4.882, 0.843], [10.564, 9.18, 9.5], [3.006, 5.83, 6.446], [8.165, 5.963, 4.572], [8.639, 2.367, 9.486], [1.592, 6.653, 9.455], [7.621, 9.01, 0.035], [6.512, 4.825, 9.972]], "In": [[4.0, 1.905, 2.108], [3.793, 3.678, 8.414], [7.547, 9.908, 7.749], [5.191, 7.96, 5.907], [0.78, 3.894, 10.575], [2.15, 9.596, 7.486], [10.442, 8.132, 2.199], [10.667, 7.582, 6.066], [7.457, 5.876, 7.261], [10.386, 0.557, 6.109], [2.182, 2.588, 5.362], [10.079, 3.833, 6.657], [7.743, 2.255, 4.29], [0.277, 1.126, 2.126], [6.822, 2.751, 7.272], [4.775, 0.574, 9.512], [2.208, 10.267, 4.153], [2.813, 7.097, 3.492], [4.906, 0.668, 5.751]], "O": [[4.039, 8.23, 1.863], [0.571, 10.175, 0.353], [0.801, 2.249, 7.11], [2.884, 0.597, 6.002], [7.52, 3.287, 10.656], [7.3, 0.29, 3.725], [0.981, 6.286, 2.779], [0.768, 7.971, 8.144], [6.084, 8.064, 0.148], [7.242, 5.638, 0.882], [3.595, 3.157, 3.808], [4.37, 6.139, 5.116], [0.046, 5.41, 9.239], [3.501, 3.981, 6.332], [4.874, 1.744, 7.847], [8.972, 4.406, 3.72], [9.572, 10.028, 2.85], [4.379, 0.084, 0.797], [6.306, 9.827, 5.958], [3.845, 8.789, 4.444], [1.794, 6.729, 5.437], [6.968, 4.633, 5.658], [9.381, 7.531, 4.066], [8.573, 3.712, 8.095], [2.289, 0.609, 2.13], [5.744, 6.907, 7.673], [8.963, 9.629, 6.178], [7.263, 7.423, 5.505], [0.757, 1.218, 4.308], [8.922, 2.111, 5.911], [7.535, 0.101, 0.459], [9.386, 5.874, 6.255], [3.771, 8.419, 7.388], [5.805, 4.218, 8.397], [8.721, 8.861, 9.191], [6.451, 8.514, 3.052], [0.214, 10.598, 8.199], [8.939, 2.088, 2.304], [6.318, 3.124, 2.924], [4.243, 5.602, 2.515], [10.374, 2.123, 10.031], [0.236, 7.604, 0.007], [0.94, 9.439, 5.681], [6.75, 5.684, 3.294], [9.748, 4.825, 1.209], [8.615, 7.835, 1.153], [7.659, 1.186, 8.446], [0.739, 4.085, 5.012], [4.524, 0.491, 3.606], [1.678, 8.836, 2.619], [2.989, 5.826, 8.302], [5.799, 9.558, 8.853], [2.88, 8.112, 10.006], [4.387, 3.206, 0.556], [2.221, 2.87, 9.423], [5.918, 2.417, 5.422], [7.789, 6.082, 9.229], [2.118, 5.462, 0.267], [2.645, 0.117, 9.257], [1.083, 3.115, 1.901], [4.949, 5.882, 10.485]], "Zr": [[0.28, 4.51, 3.099], [4.753, 7.695, 9.188], [5.195, 4.346, 4.377], [2.574, 9.616, 0.736], [5.84, 6.898, 1.814], [7.984, 9.109, 4.441], [7.832, 4.051, 1.94], [9.273, 6.284, 10.519]]}}, "run_times": ["melt and quench on the learned potential PET-MAD-S 1.6 (with VASP's single points, to correct its pressure), 6 runs (99 to 102 atoms): 2,902 to 4,766 s each on 16 vCPUs (AMD EPYC).", "r²SCAN+rVV10 relaxation in VASP, 6 runs (99 to 102 atoms): 2,574 to 8,181 s each on 16 vCPUs (AMD EPYC, Intel Xeon).", "r²SCAN response to a field in VASP, 4 runs (99 to 102 atoms): 1,965 to 3,353 s each on 16 vCPUs (AMD EPYC).", "r²SCAN+rVV10 force constants in VASP, 4 runs (99 to 102 atoms): 1,801 to 3,160 s each on 16 vCPUs (AMD EPYC).", "r²SCAN+rVV10 elastic constants in VASP, 6 runs (99 to 102 atoms): 2,610 to 3,713 s each on 16 vCPUs (AMD EPYC).", "HSE06 levels in VASP, 4 runs (99 to 102 atoms): 355 to 460 s each on 16 vCPUs (AMD EPYC).", "r²SCAN optical spectrum in VASP, 4 runs (99 to 102 atoms): 1,709 to 4,287 s each on 16 vCPUs (AMD EPYC, Intel Xeon)."]}